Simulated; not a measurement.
{"formula": "Bi2P4O13", "space_group": "C2/c", "property": "point defect", "of": {"defect": "Cr on Bi's site"}, "method": {"name": "r²SCAN supercell at one k-point, searched from several starting structures in PBEsol, corrected for its size, and set against HSE06's band edges", "program": "VASP 6.6.1, with our DFT code for the band edges and the permittivity, and pydefect 0.10.1 for the correction", "known_error": "Twenty-nine levels of Ti to Cu, nearly all in tetrahedral semiconductors, were 0.2 eV from measured ones on average, but both in gaps of over 3.5 eV were 0.8 too high; formation energies were 0.5 eV off for Schottky and Frenkel pairs, nearly all in halides, and a like calculation of neutral oxygen vacancies was 0.8 eV off."}, "notes": ["Charges from +3 to −3 were calculated, in a supercell of 114 atoms whose images lie 12.0 Å apart. There, at one mean-value k-point, away from Γ, VASP relaxed 48 defect structures with PBEsol, and then, with r²SCAN, the best at each charge that the defect held. A relaxation stops, often at its first step in the second functional, once it is predicted to gain under 4 meV more in the first or 8 meV in the second, and that gain is counted. One that runs out of steps may have up to 50 meV left. The size correction (after Kumagai and Oba) uses a static permittivity of 10.0 to 17.5 by axis.", "The band edges are HSE06's, by our DFT code, 6.3 eV apart. Aligned by the mean electrostatic potential, HSE06's valence-band top lies 0.78 eV below r²SCAN's, and its conduction-band bottom 0.23 eV above r²SCAN's, whose gap is 5.32 eV with the supercell's settings. These values leave out spin–orbit coupling, which narrows the ground state's gap by 1.00 eV. Unless it is said below, a deep level stays put while those edges move, so its depth changes by that edge's shift.", "Only the nearest neighbours are listed, so longer bonds may be left out.", "The remaining notes are on the crystal's structure and ground state.", "With spin–orbit coupling a gap in r²SCAN is usually too narrow, so it needn't be nearer the real one than the gap without."], "caution": "Some of these results are doubtful; see the notes after them.", "structure": {"cell": {"a": 12.035, "b": 6.906, "c": 13.291, "beta": 106.4}, "sites": [["Bi", "8f", 0.1963, -0.0003, 0.0597], ["P", "8f", 0.0105, 0.3569, 0.3632], ["P", "8f", 0.2303, 0.4942, 0.1592], ["O", "4e", 0, 0.267, 0.25], ["O", "8f", 0.0018, 0.1941, 0.4343], ["O", "8f", 0.0966, 0.4994, 0.1569], ["O", "8f", 0.112, 0.4926, 0.3935], ["O", "8f", 0.1999, 0.0061, 0.7272], ["O", "8f", 0.2476, 0.1802, 0.9025], ["O", "8f", 0.249, 0.3276, 0.5988]], "relaxed_in": "r²SCAN", "starting_structure": "a measured one from the Crystallography Open Database"}, "values": {"stable_charges": null, "transition_levels": null, "formation_energy_with_fermi_level_at_valence_band_top_eV": null, "formation_energy_with_fermi_level_in_mid_gap_eV": null}, "ground_state": {"method": "r²SCAN", "program": "our DFT code", "energy_above_hull_meV_per_atom": 0, "magnetic_order": "none"}, "notes_on_the_results": {"notes": ["The defect's levels aren't settled, since at a charge of +2, +1, −1 and −3 a run didn't finish or didn't settle.", "The study goes on without counting those runs of the defect, so none of the numbers below is settled. As the Fermi level rises through the gap, the defect's charge goes from +3 to +1, then 0, then −1, then −2, then −3. (+3/+1) lies 0.13 eV above the valence-band top and 6.20 eV below the conduction-band bottom. It takes more than one electron at once, and there the charge +2 lies 0.38 eV higher. But the hole at +2 is taken to move with the valence-band top, and those at +3 aren't, in much the same structure, so a negative U isn't shown. (+1/0) lies 1.20 eV above the valence-band top and 5.14 eV below the conduction-band bottom. (0/−1) lies 3.96 eV above the valence-band top and 2.38 eV below the conduction-band bottom. (−1/−2) lies 5.63 eV above the valence-band top and 0.71 eV below the conduction-band bottom. (−2/−3) lies 5.63 eV above the valence-band top and 0.71 eV below the conduction-band bottom.", "At a charge of +3, it has 5 O at 1.72 to 1.83 Å, where Bi had 6 O at 2.21 to 2.66 Å (of which 1 O is now 3.69 Å away), and lies 0.7 Å off the site, and one O atom has moved 1.1 Å towards the defect's site. At a charge of +1, with two unpaired electrons and 86% of the atoms' spin on one Cr, it has 5 O at 1.84 to 1.92 Å, where Bi had 6 O at 2.21 to 2.66 Å (of which 1 O is now 3.74 Å away), and lies 0.6 Å off the site, and 2 O atoms have moved 0.9 to 1.1 Å off their sites. At a charge of 0, with three unpaired electrons and 98% of the atoms' spin on one Cr, it has 5 O at 1.86 to 2.05 Å, where Bi had 6 O at 2.21 to 2.66 Å (of which 1 O is now 3.67 Å away), and lies 0.5 Å off the site, and 2 O atoms have moved 0.8 to 0.9 Å off their sites. At a charge of −1, with four unpaired electrons and 98% of the atoms' spin on one Cr, it has 4 O at 2.00 to 2.06 Å, where Bi had 6 O at 2.21 to 2.66 Å (of which 2 O are now 3.00 to 3.19 Å away), and lies 0.7 Å off the site. At a charge of −2, with five unpaired electrons and 81% of the atoms' spin on one Cr, it has 5 O at 2.00 to 2.74 Å, where Bi had 6 O at 2.21 to 2.66 Å (of which 1 O is now 3.31 Å away), and lies 0.6 Å off the site.", "Formation energy, not settled: 1.67 eV with the Fermi level in mid-gap (0.22 eV at the valence-band top and −2.12 eV at the conduction-band bottom), under the conditions of growth that favour the defect most, with chemical potentials, counted from the elements at 0 K, of −5.17 eV for Cr and −2.95 eV for Bi, in equilibrium with solid BiPO₄ from the Materials Project and solid CrP₃O₉ from the Materials Project. Where the energy is below zero, the defect would form until it had moved the Fermi level.", "At a charge of −1 the defect can capture a hole from the valence-band top, which frees 3.96 eV. Its luminescence isn't settled, since its levels aren't, so these numbers are only for information. The atoms then move, by 10.2 amu^½ Å in mass-weighted distance, and give 1.94 eV to phonons, so the emission peaks at 2.02 eV. Of that relaxation, 0.42 eV is the correction for the cell's size, mostly for the ions' polarisation beyond it. The motion and its forces are only those within the cell. By the forces that set off that motion, the phonons' mean energy is 64 meV, and so the Huang–Rhys factor is 30. That makes the band 0.83 eV wide at half its height in the cold, and 0.90 eV at 300 K. The two states' parabolas cross 0.53 eV up, which is the classical barrier to capture without light. Any error in HSE06's gap passes into these energies.", "At a charge of +3, +2, +1, 0, −1, −2 and −3 at least one starting structure didn't settle, or rearranged the whole cell, and is left out. Where Cr has a partly filled d or f shell, its levels are less sure, since r²SCAN misplaces such a shell. The spin isn't settled, since with four unpaired electrons the charge of −3 lies only about 0.08 eV higher than with two. At a charge of +3 a state with two unpaired electrons lay lowest in PBEsol, but had some of its charge in a band. So the one that was kept, with no unpaired electrons, may be an excited state, and that charge more stable than it seems. That near the valence-band top, and at so high a charge, (+3/+1) may not lie in the gap at all, given the error of the correction for the cell's size. Not every starting structure settled in the search for a distortion that traps an electron at a charge of +3, so a lower state at a charge of +2 may have been missed.", "The remaining notes are on the crystal's structure and ground state.", "Without spin–orbit coupling, a wide gap in r²SCAN of an oxide of Bi is typically within about 10% of the measured edge of absorption."]}, "run_times": {"this_property": ["Our DFT code, r²SCAN single point (38 atoms, 24 k-points): 23 s on 4 vCPUs (AMD EPYC).", "Our DFT code, r²SCAN single point (38 atoms, 72 k-points): 15 s on 16 vCPUs (AMD EPYC).", "Our DFT code, HSE06 single point with band energies (38 atoms, 15 k-points, bands at 5 k-points): 4.8 min on 16 vCPUs (AMD EPYC).", "Our DFT code, r²SCAN single point with band energies (38 atoms, 50 k-points, bands at 4 k-points): 34 s on 4 vCPUs (Intel Xeon 6975P-C).", "Our DFT code, r²SCAN DFPT Γ-point phonons, permittivity and Born charges with their ground state (38 atoms, 24 k-points, further k-points of its own for the field's response): 2.4 min on 16 vCPUs (AMD EPYC).", "pydefect, finite-size charge corrections, 29 runs: 2 to 4 s each on 4 vCPUs, summing to 74 s.", "Its runs, timed or not, include those on the perfect crystal, and any on an element, but not those behind its hull of competing phases."]}}